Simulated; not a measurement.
{"formula": "Tl4CdU3O12", "space_group": "Im-3m", "property": "Bader charges", "method": {"name": "r²SCAN, with Bader's analysis of the density", "program": "our DFT code", "known_error": "In our tests on over 100 crystals, our DFT code's and VASP's mean charges of an element differed by 0.01 e in the median, and by about 0.3 e at most, in perchlorates, where our DFT code's match a calculation with all the electrons."}, "notes": ["Sites are numbered by element in the order of the structure's list, and are given only where an element's atoms differ by 0.05 e or more.", "A Bader charge is not an oxidation state: in a salt it's usually smaller, and in an alloy it also counts how the atoms share the space.", "Our own script averages the atoms' charges, and gives any maximum of the density on a bond between two like atoms of a non-metal or metalloid to those atoms.", "The values leave out spin–orbit coupling.", "The remaining notes are on the crystal's structure and ground state.", "Where empty 5f levels set the gap, that in r²SCAN can be far narrower than a hybrid functional's, and we haven't tested it against measurement.", "With spin–orbit coupling a gap in r²SCAN is usually too narrow, so it needn't be nearer the real one than the gap without."], "values": {"mean_charges_e": {"Tl": 0.78, "Cd": 1.39, "U": 2.98, "O": -1.12}, "charges_of_unlike_sites_e": {"O1": -1.16, "O2": -1.09}, "mean_basin_volumes_Å3": {"Tl": 25.2, "Cd": 14.9, "U": 14.0, "O": 13.7}}, "structure": {"cell": {"a": 8.638}, "sites": [["Tl", "8c", 0.25, 0.25, 0.25], ["Cd", "2a", 0, 0, 0], ["U", "6b", 0, 0.5, 0.5], ["O", "12d", 0.25, 0, 0.5], ["O", "12e", 0.2733, 0, 0]], "relaxed_in": "r²SCAN", "starting_structure": "a calculated one from the Alexandria database"}, "ground_state": {"method": "r²SCAN", "program": "our DFT code", "energy_above_hull_meV_per_atom": 0, "magnetic_order": "none"}, "run_times": {"this_property": ["Our DFT code, r²SCAN single point with Bader charges (20 atoms, 5×5×5 k-mesh): 16 s on 4 vCPUs (AMD EPYC)."]}}